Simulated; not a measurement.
{"material": "amorphous Hf₀.₈Si₀.₂O₁.₄₅N₀.₃₆ on monolayer MoTe₂", "family": "amorphous insulators on monolayer channels", "design": {"channel": "MoTe2", "host": "Hf", "guest": "Si", "share": 0.2, "nitrogen": 0.2}, "what": "one periodic stack of amorphous Hf₀.₈Si₀.₂O₁.₄₅N₀.₃₆ and monolayer MoTe₂, with two interfaces", "formula": "Hf40Mo12H8N18O77Si10Te24", "method": "A stack is periodic, with one perfect trigonal prismatic sheet of 12 formula units between the two faces of a film of the insulator. The film was melted and quenched alone by the learned potential PET-MAD, with every mass set to 25 u, and four hydrogens on each face, which extra anions balance (two H₂O in an oxide). Restraints kept it within 21 Å, the anions apart, and each hydrogen on an anion near its face. That potential, with D3's dispersion, laid the sheet on the film and set the stack's height. Then r²SCAN+rVV10 relaxed its atoms for up to about eight steps at Γ, and r²SCAN at one other k-point lined up the sheet and the film's middle by the potentials at their atoms. The insulator's edges are medians over 6 cells of the glass alone, which PET-MAD quenched and r²SCAN relaxed. They are from PBE0 with 1/ε∞ of exact exchange, in one snapshot of PET-MAD's zero-point and 300 K vibrations. The sheet is cut from the 2H crystal, as r²SCAN+rVV10 relaxes that. Its edges are the free sheet's in HSE06, each moved as spin–orbit coupling moves r²SCAN's. The code is our DFT code, but for the crystal, the spin–orbit shifts and the glass's ε∞, which are VASP's.", "check_against_measurements": {"summary": "This method failed its check, against 20 barriers for holes by photoemission on MoS₂ and WS₂ of one or more layers. A change of insulator was 1.31 eV off (root mean square), where 0.5 was allowed and predicting no change gives 1.28. The values were 1.0 eV off, and the worst, one each of TiO₂ and ZnO, 2.5 eV. Three changes of channel on silica were 0.95 eV off, against 0.57. Six conduction edges by internal photoemission were from 0.4 eV too low to 1.4 eV too high. These figures are from before hydrogen was tethered to the anions in the melt. The channel's gap, which the barrier for electrons subtracts, is unchecked, as are the density, the permittivity and the bonds.", "properties": {}}, "caveats": ["The barriers rest on the dipoles of the film's faces, which the potential and the assumed amount of hydrogen set, and the standard errors leave that out. The potential feels no long-range field, and nothing keeps a film unpolarised. So a stack's barriers are for the film's middle, between faces whose own can differ by 2 eV. An insulator that is grown on a sheet may meet it quite differently, and its screening of the sheet's gap isn't included.", "A stack has a gap if r²SCAN gives it over 0.3 eV at its one k-point. The others are averaged in, and the mean is unsound if they are the majority.", "By our own rule, a cell is partly crystallised if its cations' strongest Bragg peak is over half a perfect crystal's. Glassy ones have 0.15 to 0.4 of it, and some lie between.", "The hybrid's gaps of these glasses can miss those of real films by about 2 eV either way. Silica's is 9.9 eV against a measured 8.9 (Afanas'ev and Stesmans, 2000).", "The quick quench leaves defects in some films, such as molecules of water, or silicon with under four anions."], "this_stack": {"electron_barrier_ev": 1.405, "hole_barrier_ev": 2.513, "r2scan_gap_at_one_k_point_ev": 1.52}, "mean_of_all_stacks": {"electron_barrier_ev": 1.583, "hole_barrier_ev": 2.334, "percent_with_a_gap": 100.0}, "partly_crystallised": false, "strongest_bragg_peak_of_the_cations": 0.287, "closest_pair_across_without_hydrogen": {"atoms": "Te–O", "angstrom": 3.26}, "hydrogens_on_no_anion": 0, "oxygens_with_two_or_more_hydrogens": 1, "silicons_with_under_four_anions": 0, "quench_ps": 13.8, "structure_from_learned_potential": {"lattice_angstrom": [[12.271, 0.0, 0.0], [-6.135, 10.627, 0.0], [0.0, 0.0, 25.766]], "sites_fractional": [["Mo", 0.1402, 0.6491, 0.0698], ["Te", 0.8039, 0.3137, 0.0007], ["Te", 0.8085, 0.3156, 0.1404], ["Mo", 0.3068, 0.9811, 0.0726], ["Te", 0.9726, 0.6488, 0.0006], ["Te", 0.9749, 0.6486, 0.14], ["Mo", 0.1407, 0.1488, 0.0716], ["Te", 0.8074, 0.8149, 0.0018], ["Te", 0.8078, 0.8159, 0.1406], ["Mo", 0.306, 0.4808, 0.0713], ["Te", 0.974, 0.1465, 0.0007], ["Te", 0.9731, 0.1496, 0.1403], ["Mo", 0.4737, 0.8152, 0.0715], ["Te", 0.1411, 0.4818, 0.0002], ["Te", 0.1353, 0.4796, 0.1379], ["Mo", 0.4734, 0.316, 0.0729], ["Te", 0.1418, 0.9823, 0.0021], ["Te", 0.14, 0.9822, 0.1416], ["Mo", 0.6408, 0.6486, 0.0714], ["Te", 0.3078, 0.3149, 0.0021], ["Te", 0.3055, 0.3156, 0.1421], ["Mo", 0.8067, 0.9818, 0.0709], ["Te", 0.4727, 0.6472, 0.0024], ["Te", 0.4742, 0.6484, 0.1406], ["Mo", 0.6404, 0.1482, 0.0722], ["Te", 0.3089, 0.817, 0.0015], ["Te", 0.3059, 0.8124, 0.1411], ["Mo", 0.807, 0.4818, 0.0709], ["Te", 0.4732, 0.149, 0.004], ["Te", 0.4738, 0.1483, 0.1421], ["Mo", 0.9746, 0.8159, 0.0712], ["Te", 0.6387, 0.4809, 0.002], ["Te", 0.6419, 0.483, 0.1414], ["Mo", 0.9716, 0.3136, 0.0691], ["Te", 0.6398, 0.9818, 0.0017], ["Te", 0.6407, 0.9811, 0.1413], ["O", 0.4126, 0.8506, 0.6121], ["Si", 0.7113, 0.7622, 0.4967], ["Hf", 0.9682, 0.4903, 0.697], ["Hf", 0.9335, 0.999, 0.5818], ["O", 0.0858, 0.308, 0.4929], ["O", 0.0963, 0.9872, 0.4303], ["O", 0.2805, 0.5715, 0.8148], ["O", 0.3388, 0.401, 0.4969], ["Hf", 0.773, 0.9556, 0.3356], ["O", 0.4151, 0.1579, 0.6074], ["Hf", 0.2451, 0.5405, 0.7407], ["Hf", 0.2002, 0.6732, 0.8279], ["O", 0.597, 0.962, 0.8441], ["O", 0.5543, 0.5215, 0.6483], ["Si", 0.2294, 0.5179, 0.3003], ["O", 0.3477, 0.9701, 0.7768], ["O", 0.0842, 0.7065, 0.3899], ["O", 0.369, 0.6614, 0.6791], ["N", 0.3593, 0.7332, 0.4805], ["O", 0.843, 0.6038, 0.3778], ["O", 0.5553, 0.726, 0.6097], ["N", 0.6933, 0.2, 0.556], ["Si", 0.7533, 0.7241, 0.7884], ["Hf", 0.5145, 0.8147, 0.4258], ["O", 0.1083, 0.9404, 0.7045], ["Hf", 0.1667, 0.2611, 0.6667], ["Si", 0.2393, 0.0643, 0.4545], ["Hf", 0.2221, 0.7652, 0.4453], ["Hf", 0.4455, 0.3312, 0.4656], ["O", 0.0685, 0.7728, 0.4825], ["N", 0.8351, 0.5134, 0.7418], ["O", 0.616, 0.2285, 0.4008], ["O", 0.6271, 0.7955, 0.9079], ["O", 0.8802, 0.0005, 0.4009], ["O", 0.6876, 0.4253, 0.5715], ["Si", 0.3535, 0.2222, 0.3533], ["Hf", 0.7079, 0.3082, 0.7565], ["Hf", 0.7743, 0.2316, 0.382], ["Hf", 0.2163, 0.0208, 0.6358], ["O", 0.3888, 0.8799, 0.4009], ["N", 0.3631, 0.167, 0.4141], ["O", 0.5857, 0.1222, 0.7749], ["O", 0.1258, 0.1196, 0.6132], ["O", 0.7919, 0.3815, 0.3346], ["N", 0.2288, 0.7049, 0.7443], ["Hf", 0.2601, 0.7385, 0.6577], ["O", 0.473, 0.134, 0.8814], ["O", 0.3698, 0.5765, 0.3257], ["Hf", 0.8849, 0.5673, 0.8177], ["N", 0.4921, 0.9902, 0.5088], ["O", 0.5518, 0.2723, 0.4999], ["O", 0.0612, 0.711, 0.6796], ["O", 0.8442, 0.7483, 0.7374], ["O", 0.1232, 0.3231, 0.6039], ["N", 0.5962, 0.1067, 0.6553], ["N", 0.8342, 0.2808, 0.7131], ["Hf", 0.0851, 0.7811, 0.559], ["O", 0.8463, 0.0489, 0.5239], ["Hf", 0.6917, 0.6767, 0.5978], ["O", 0.1703, 0.6833, 0.5838], ["O", 0.9238, 0.6182, 0.5609], ["O", 0.027, 0.4444, 0.5546], ["O", 0.95, 0.4023, 0.3992], ["O", 0.9574, 0.8431, 0.3515], ["O", 0.2819, 0.9587, 0.4631], ["O", 0.9254, 0.6273, 0.2799], ["O", 0.0654, 0.7319, 0.8042], ["Hf", 0.7147, 0.9855, 0.7885], ["Hf", 0.4542, 0.3078, 0.6476], ["O", 0.3496, 0.3576, 0.6031], ["O", 0.623, 0.9568, 0.5773], ["O", 0.8362, 0.0813, 0.6291], ["N", 0.7989, 0.6179, 0.6409], ["Hf", 0.689, 0.053, 0.5047], ["O", 0.0988, 0.2039, 0.3961], ["Hf", 0.6726, 0.9184, 0.6469], ["N", 0.0272, 0.8843, 0.6027], ["O", 0.4496, 0.6176, 0.4317], ["O", 0.0225, 0.2042, 0.7127], ["O", 0.6281, 0.0225, 0.4256], ["O", 0.2761, 0.164, 0.5027], ["Si", 0.1948, 0.3412, 0.3713], ["O", 0.8684, 0.156, 0.7897], ["Hf", 0.9681, 0.1256, 0.4613], ["Hf", 0.4541, 0.9937, 0.8402], ["O", 0.8095, 0.3977, 0.49], ["O", 0.7539, 0.8507, 0.8048], ["Si", 0.8249, 0.5172, 0.6011], ["O", 0.6401, 0.5537, 0.3186], ["O", 0.8029, 0.7604, 0.4518], ["O", 0.3314, 0.3457, 0.3649], ["N", 0.6116, 0.9245, 0.721], ["O", 0.0241, 0.55, 0.8637], ["O", 0.4855, 0.2806, 0.3231], ["O", 0.7622, 0.3811, 0.8267], ["O", 0.6276, 0.6239, 0.5256], ["Hf", 0.4655, 0.7873, 0.5465], ["N", 0.7612, 0.8153, 0.2808], ["Hf", 0.2866, 0.5368, 0.4757], ["Si", 0.6884, 0.3235, 0.5279], ["N", 0.9503, 0.0603, 0.2992], ["O", 0.6239, 0.6092, 0.7635], ["Hf", 0.3952, 0.5459, 0.6312], ["Hf", 0.7781, 0.2204, 0.6311], ["Hf", 0.6933, 0.5439, 0.7095], ["Hf", 0.9473, 0.793, 0.6707], ["Si", 0.1506, 0.5354, 0.5861], ["Hf", 0.4731, 0.0542, 0.4359], ["N", 0.6227, 0.8346, 0.4908], ["N", 0.0561, 0.4221, 0.7514], ["Hf", 0.9744, 0.4009, 0.4804], ["Hf", 0.1967, 0.2672, 0.5444], ["O", 0.2989, 0.4311, 0.6957], ["O", 0.2618, 0.9353, 0.5793], ["O", 0.319, 0.826, 0.8641], ["O", 0.3105, 0.9235, 0.6804], ["Hf", 0.1787, 0.8455, 0.7466], ["Hf", 0.5097, 0.5779, 0.3664], ["O", 0.7462, 0.1013, 0.3312], ["Hf", 0.9548, 0.7651, 0.4212], ["O", 0.2102, 0.449, 0.4092], ["Hf", 0.9741, 0.5397, 0.3496], ["O", 0.2976, 0.1957, 0.6843], ["O", 0.1293, 0.5628, 0.3146], ["Si", 0.949, 0.2635, 0.7452], ["O", 0.7961, 0.8482, 0.6445], ["Hf", 0.8156, 0.6972, 0.3089], ["O", 0.2579, 0.5439, 0.2383], ["O", 0.8008, 0.665, 0.834], ["Hf", 0.4974, 0.0031, 0.7154], ["N", 0.3025, 0.57, 0.567], ["O", 0.0542, 0.0894, 0.5211], ["Hf", 0.48, 0.0368, 0.5842], ["Hf", 0.0516, 0.039, 0.3524], ["O", 0.6128, 0.7807, 0.3682], ["O", 0.2275, 0.1167, 0.3251], ["O", 0.8488, 0.2018, 0.4545], ["Hf", 0.6415, 0.4041, 0.3603], ["N", 0.8597, 0.4192, 0.6322], ["O", 0.1304, 0.5716, 0.4672], ["O", 0.1348, 0.5324, 0.6512], ["O", 0.588, 0.3513, 0.7095], ["O", 0.156, 0.3654, 0.3141], ["O", 0.8093, 0.8265, 0.5475], ["N", 0.5558, 0.4575, 0.4131], ["H", 0.964, 0.1193, 0.2693], ["H", 0.9594, 0.6312, 0.2456], ["H", 0.8177, 0.8697, 0.2512], ["H", 0.3414, 0.5619, 0.2292], ["H", 0.6044, 0.8479, 0.8875], ["H", 0.6779, 0.778, 0.8848], ["H", 0.5427, 0.2187, 0.8831], ["H", 0.001, 0.4671, 0.8761]]}, "structure_after_r2scan": {"lattice_angstrom": [[12.271, 0.0, 0.0], [-6.135, 10.627, 0.0], [0.0, 0.0, 25.766]], "sites_fractional": [["Mo", 0.0781, 0.5615, 0.0647], ["Te", 0.7377, 0.2278, 0.9938], ["Te", 0.7402, 0.229, 0.1357], ["Mo", 0.2339, 0.8896, 0.0654], ["Te", 0.9061, 0.5621, 0.9969], ["Te", 0.9072, 0.5625, 0.1323], ["Mo", 0.0778, 0.0621, 0.0649], ["Te", 0.7414, 0.7297, 0.9935], ["Te", 0.7394, 0.7281, 0.135], ["Mo", 0.2343, 0.39, 0.0644], ["Te", 0.9061, 0.0614, 0.9965], ["Te", 0.9055, 0.062, 0.1324], ["Mo", 0.4067, 0.7341, 0.0642], ["Te", 0.0726, 0.3952, 0.9936], ["Te", 0.0713, 0.3932, 0.135], ["Mo", 0.406, 0.2331, 0.0649], ["Te", 0.0736, 0.8957, 0.9941], ["Te", 0.0725, 0.8956, 0.136], ["Mo", 0.5795, 0.5619, 0.0636], ["Te", 0.2398, 0.2283, 0.994], ["Te", 0.2395, 0.2292, 0.1358], ["Mo", 0.7341, 0.8903, 0.0644], ["Te", 0.4061, 0.5618, 0.996], ["Te", 0.4091, 0.5623, 0.1303], ["Mo", 0.577, 0.0623, 0.0654], ["Te", 0.2389, 0.7282, 0.9939], ["Te", 0.2399, 0.7281, 0.1356], ["Mo", 0.7347, 0.3904, 0.0648], ["Te", 0.4042, 0.0597, 0.9977], ["Te", 0.4055, 0.062, 0.1334], ["Mo", 0.9069, 0.7343, 0.0647], ["Te", 0.5729, 0.3939, 0.9936], ["Te", 0.5733, 0.3958, 0.1354], ["Mo", 0.9051, 0.2328, 0.064], ["Te", 0.5725, 0.8975, 0.9938], ["Te", 0.5726, 0.895, 0.1356], ["O", 0.4322, 0.8751, 0.6152], ["Si", 0.7271, 0.782, 0.4988], ["Hf", 0.9869, 0.514, 0.6991], ["Hf", 0.9506, 0.0209, 0.583], ["O", 0.1054, 0.3332, 0.4945], ["O", 0.1126, 0.0105, 0.4336], ["O", 0.2965, 0.5963, 0.8182], ["O", 0.3563, 0.4238, 0.4991], ["Hf", 0.7901, 0.9763, 0.3376], ["O", 0.4319, 0.1816, 0.61], ["Hf", 0.2651, 0.5657, 0.7442], ["Hf", 0.2198, 0.6998, 0.8318], ["O", 0.6109, 0.9764, 0.8447], ["O", 0.5716, 0.5441, 0.6515], ["Si", 0.2381, 0.5335, 0.2983], ["O", 0.3692, 0.994, 0.779], ["O", 0.0999, 0.7267, 0.3914], ["O", 0.3846, 0.683, 0.6806], ["N", 0.376, 0.7534, 0.4815], ["O", 0.8571, 0.6212, 0.3805], ["O", 0.5716, 0.7462, 0.6111], ["N", 0.7148, 0.2221, 0.5578], ["Si", 0.7708, 0.7473, 0.7906], ["Hf", 0.5306, 0.8346, 0.427], ["O", 0.126, 0.9626, 0.7065], ["Hf", 0.1829, 0.2835, 0.6693], ["Si", 0.2562, 0.0877, 0.457], ["Hf", 0.2383, 0.7869, 0.4462], ["Hf", 0.4644, 0.3538, 0.4695], ["O", 0.0861, 0.7952, 0.4842], ["N", 0.8533, 0.5363, 0.7446], ["O", 0.6332, 0.2502, 0.4034], ["O", 0.5746, 0.7409, 0.8907], ["O", 0.8976, 0.0221, 0.4026], ["O", 0.7065, 0.4465, 0.5729], ["Si", 0.3714, 0.2466, 0.3555], ["Hf", 0.7263, 0.331, 0.759], ["Hf", 0.7906, 0.2525, 0.3837], ["Hf", 0.2332, 0.0443, 0.6382], ["O", 0.4056, 0.9019, 0.4031], ["N", 0.3786, 0.1918, 0.4166], ["O", 0.6095, 0.1422, 0.7769], ["O", 0.1423, 0.1428, 0.6155], ["O", 0.8074, 0.4001, 0.3362], ["N", 0.2489, 0.729, 0.7467], ["Hf", 0.2783, 0.7618, 0.66], ["O", 0.5082, 0.1686, 0.8819], ["O", 0.3805, 0.5948, 0.3225], ["Hf", 0.9023, 0.5884, 0.8207], ["N", 0.5075, 0.0081, 0.5116], ["O", 0.5696, 0.2895, 0.5021], ["O", 0.0794, 0.734, 0.6821], ["O", 0.8612, 0.7697, 0.7392], ["O", 0.1424, 0.3482, 0.6064], ["N", 0.6121, 0.1335, 0.6574], ["N", 0.852, 0.3033, 0.7154], ["Hf", 0.1026, 0.8046, 0.5606], ["O", 0.8618, 0.065, 0.5236], ["Hf", 0.7086, 0.696, 0.6], ["O", 0.1913, 0.7094, 0.5846], ["O", 0.9433, 0.6408, 0.5631], ["O", 0.0447, 0.4693, 0.5558], ["O", 0.9661, 0.4241, 0.4009], ["O", 0.971, 0.862, 0.3542], ["O", 0.2995, 0.982, 0.465], ["O", 0.9374, 0.6444, 0.2809], ["O", 0.0844, 0.7541, 0.8059], ["Hf", 0.7325, 0.009, 0.7902], ["Hf", 0.471, 0.3298, 0.6509], ["O", 0.3676, 0.3797, 0.6053], ["O", 0.6409, 0.9786, 0.5793], ["O", 0.854, 0.0994, 0.6301], ["N", 0.8177, 0.6387, 0.6431], ["Hf", 0.7074, 0.0752, 0.5076], ["O", 0.1174, 0.2252, 0.3975], ["Hf", 0.6888, 0.9348, 0.6481], ["N", 0.0447, 0.9079, 0.6047], ["O", 0.4615, 0.6369, 0.4306], ["O", 0.0386, 0.2256, 0.715], ["O", 0.6445, 0.0452, 0.4288], ["O", 0.2938, 0.1859, 0.506], ["Si", 0.2096, 0.3623, 0.3715], ["O", 0.8867, 0.1803, 0.7927], ["Hf", 0.9868, 0.1486, 0.4624], ["Hf", 0.4773, 0.0208, 0.8431], ["O", 0.8272, 0.4197, 0.4911], ["O", 0.7743, 0.8761, 0.8053], ["Si", 0.8434, 0.5387, 0.6029], ["O", 0.6559, 0.5755, 0.322], ["O", 0.819, 0.7802, 0.454], ["O", 0.3485, 0.3713, 0.3638], ["N", 0.6317, 0.9483, 0.7217], ["O", 0.043, 0.571, 0.8651], ["O", 0.5035, 0.3033, 0.3256], ["O", 0.7791, 0.4024, 0.8291], ["O", 0.6454, 0.6431, 0.5279], ["Hf", 0.4805, 0.8097, 0.5479], ["N", 0.7789, 0.8356, 0.2816], ["Hf", 0.3018, 0.5562, 0.4761], ["Si", 0.7077, 0.3446, 0.5296], ["N", 0.9678, 0.0786, 0.3015], ["O", 0.6417, 0.6321, 0.7655], ["Hf", 0.4115, 0.5673, 0.6331], ["Hf", 0.7948, 0.2409, 0.6341], ["Hf", 0.7113, 0.566, 0.712], ["Hf", 0.9651, 0.8156, 0.6732], ["Si", 0.1685, 0.5602, 0.5873], ["Hf", 0.4899, 0.076, 0.4387], ["N", 0.6363, 0.8518, 0.4925], ["N", 0.0741, 0.4461, 0.7526], ["Hf", 0.9925, 0.4227, 0.4817], ["Hf", 0.2143, 0.2912, 0.5469], ["O", 0.3146, 0.4536, 0.6976], ["O", 0.2798, 0.9583, 0.5821], ["O", 0.3389, 0.8537, 0.8669], ["O", 0.3285, 0.9465, 0.6831], ["Hf", 0.1983, 0.87, 0.7492], ["Hf", 0.5184, 0.5941, 0.3655], ["O", 0.7641, 0.122, 0.3334], ["Hf", 0.969, 0.7822, 0.4231], ["O", 0.225, 0.47, 0.4095], ["Hf", 0.9885, 0.5595, 0.3507], ["O", 0.3139, 0.2184, 0.6869], ["O", 0.1415, 0.581, 0.3156], ["Si", 0.967, 0.2869, 0.7479], ["O", 0.8117, 0.865, 0.6469], ["Hf", 0.8315, 0.7179, 0.3098], ["O", 0.249, 0.5495, 0.2355], ["O", 0.8196, 0.6881, 0.8357], ["Hf", 0.517, 0.026, 0.7174], ["N", 0.3201, 0.5938, 0.5689], ["O", 0.0721, 0.115, 0.5236], ["Hf", 0.4947, 0.0585, 0.5868], ["Hf", 0.0702, 0.0587, 0.3541], ["O", 0.6273, 0.8004, 0.369], ["O", 0.2453, 0.1394, 0.3276], ["O", 0.8678, 0.2236, 0.4559], ["Hf", 0.6589, 0.426, 0.3632], ["N", 0.8755, 0.4394, 0.6349], ["O", 0.1474, 0.5934, 0.4677], ["O", 0.1509, 0.5572, 0.6522], ["O", 0.6061, 0.3729, 0.712], ["O", 0.1659, 0.3823, 0.3148], ["O", 0.8246, 0.8471, 0.5498], ["N", 0.5683, 0.4761, 0.4153], ["H", 0.9787, 0.1345, 0.2707], ["H", 0.9665, 0.639, 0.2467], ["H", 0.8255, 0.8845, 0.2491], ["H", 0.3244, 0.5564, 0.2206], ["H", 0.5737, 0.8147, 0.8774], ["H", 0.6617, 0.7632, 0.8878], ["H", 0.5829, 0.2498, 0.8869], ["H", 0.0228, 0.4903, 0.8794]]}, "definitions": "The barrier for holes is the channel's valence edge less the insulator's, and that for electrons is the insulator's conduction edge less the channel's. By our own rule, the glass's valence edge passes over one filled level for every 20 anions, which in oxides usually puts it 0.2 to 0.7 eV under the highest, and with nitrogen can put it further. Its conduction edge passes over up to as many empty levels that are spread over fewer than ten atoms.", "run_times": ["r²SCAN and HSE06 on the channel in our DFT code, 2 runs (3 to 12 atoms): 17 to 235 s each on 16 vCPUs (AMD EPYC, Intel Xeon).", "melt, quench and vibrations of the glass with PET-MAD, 6 runs (99 atoms): 924 to 2,653 s each on 4 vCPUs (AMD EPYC, Intel Xeon).", "r²SCAN relaxation of the glass in our DFT code, 6 runs (99 atoms): 152 to 981 s each on 16 vCPUs (AMD EPYC, Intel Xeon).", "levels of the glass in our DFT code, once with HSE06 and twice with dielectric-dependent PBE0, 6 runs (99 atoms): 371 to 793 s each on 16 vCPUs (AMD EPYC, Intel Xeon).", "melt and quench of the film with PET-MAD, 16 runs (153 atoms): 933 to 1,965 s each on 4 vCPUs (AMD EPYC, Intel Xeon).", "relaxation of the sheet on the film with PET-MAD and D3, 16 runs (189 atoms): 370 to 1,001 s each on 4 vCPUs (AMD EPYC, Intel Xeon).", "r²SCAN+rVV10 relaxation of the stack in our DFT code, 16 runs (189 atoms): 131 to 478 s each on 16 vCPUs (AMD EPYC, Intel Xeon)."]}